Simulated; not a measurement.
{"formula": "Tl2CaPbO6", "space_group": "R3", "property": "effective masses", "method": {"name": "r²SCAN without spin–orbit coupling or phonons, as the bare bands' conductivity masses, averaged over each edge's carriers at 300 K", "program": "The DFT code and BoltzTraP2 26.3.1"}, "notes": ["A carrier's mass is the harmonic mean over directions.", "The distance to the next band is the least at one k-point, among the states within 0.1 eV of the edge.", "Spin–orbit coupling on its heavy atoms can change the masses markedly.", "Coordinates of k are in the reciprocal axes of the conventional cell."], "caution": "Some of these results are doubtful; see the notes after them.", "values": {"electron_mass_mₑ": 0.21, "electron_masses_by_direction_mₑ": {"in the ab plane": 0.2, "along c": 0.22}, "electron_density_of_states_mass_mₑ": 0.2, "effective_density_of_conduction_states_at_300_K_per_cm3": 2.2e+18, "conduction_bottom_at": "Γ", "distance_to_the_next_conduction_band_eV": 3.53, "hole_mass_mₑ": 6.7, "hole_masses_by_direction_mₑ": {"in the ab plane": 7.0, "along c": 6.1}, "hole_density_of_states_mass_mₑ": 13, "effective_density_of_valence_states_at_300_K_per_cm3": 1.1e+21, "valence_top_at": "Γ", "distance_to_the_next_valence_band_eV": 0.0}, "structure": {"cell": {"a": 5.753, "c": 15.095}, "sites": [["Tl", "3a", 0, 0, 0], ["Tl", "3a", 0, 0, 0.4991], ["Ca", "3a", 0, 0, 0.22], ["Pb", "3a", 0, 0, 0.7141], ["O", "9b", 0.0058, 0.7177, 0.6152], ["O", "9b", 0.0357, 0.3542, 0.7777]], "relaxed_in": "r²SCAN", "starting_structure": "a calculated one from the Alexandria database"}, "ground_state": {"method": "r²SCAN", "program": "dft", "energy_above_hull_meV_per_atom": 18, "magnetic_order": "none"}, "notes_on_the_results": {"notes": ["With spin–orbit coupling the valence top is at a point near k = (0, 0, 0.25), so the holes' masses may differ from these.", "The gap of these bands, 0.63 eV, is well under HSE06's with spin–orbit coupling, 1.29, so a light band's mass is probably too light.", "The remaining notes are on the crystal's structure and ground state.", "At its size, the gap in r²SCAN is typically 20 to 40% too narrow, by our tests, and can be under half the real one."], "on_the_method": {"known_error": "We have no test on bands as narrow as its holes', whose masses depend strongly on the functional, and whose real carriers often hop as small polarons."}}, "run_times": {"this_property": ["r²SCAN single point with band energies, 3 runs (10 atoms, 196 k-points): from 18 s (bands at 1 k-point) to 32 s (bands at 79 k-points) on 4 vCPUs (Intel Xeon), summing to 79 s.", "r²SCAN single point with band energies, 4 runs (10 atoms, 196 k-points): from 18 s (bands at 288 k-points) to 31 s (bands at 320 k-points) on 16 vCPUs (Intel Xeon), summing to 86 s.", "BoltzTraP2, band interpolation and Boltzmann transport (10 atoms, 5 bands, 543 irreducible k-points): 29 s on 4 vCPUs (Intel Xeon).", "Together these used 30 vCPU-minutes."]}}